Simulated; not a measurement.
{"formula": "EuGa2Si2O8", "space_group": "P-3", "property": "phonon spectrum", "method": {"name": "harmonic phonons by finite displacements in r²SCAN", "program": "The DFT code for the forces and phonopy 4.13 for the interpolation, with our own scripts for the force constants and sums", "known_error": "In our tests on crystals that r²SCAN makes magnetic metals, the highest optical frequency at Γ, without any longitudinal shift, was typically 4% from the measured one and at worst 19% (12 crystals), but it gave a stable ferromagnet (hcp Co) a large imaginary mode in two programs."}, "notes": ["The force constants are from frozen waves at 4 distinct wavevectors, on a superlattice that is at least 10 Å across. The softest waves were calculated again with more k-points.", "The electrons are smeared by 0.15 eV, which weakens any anomaly that comes from the Fermi surface.", "The sums over the modes are given whether or not the crystal survives to each temperature, and leave out anharmonicity, thermal expansion, the electrons' part and the spins' part.", "The k-points can move a metal's low modes far: in our tests a denser mesh raised one by half in one metal, and made a large imaginary one real in another.", "An instability that the Fermi surface causes between the calculated wavevectors could be missed, as could a weak one to a uniform strain.", "The Debye temperature is that of a Debye spectrum with the same mean frequency, and can lie far from the usual one, which rests on the sound waves.", "The dispersion's lines are in the reciprocal axes of the conventional cell, and run from Γ up to the wave that doubles the primitive cell. A point with * is interpolated, which is least sure for the lowest branches, and can make a real mode imaginary.", "The remaining notes are on the crystal's structure and ground state.", "r²SCAN can make the volume of a compound of divalent Eu 5% too small.", "r²SCAN can choose the wrong magnetic order in a metal."], "caution": "Some of these results are doubtful; see the notes after them.", "values": {"has_imaginary_modes": false, "highest_frequency_cm-1": 1186, "optical_frequencies_at_gamma_cm-1": [87, 87, 89, 89, 126, 129, 129, 177, 177, 184, 245, 269, 286, 286, 313, 313, 388, 414, 416, 416, 434, 434, 585, 585, 594, 594, 599, 680, 881, 881, 886, 886, 904, 907, 1106, 1150], "frequencies_at_zone_boundary_cm-1": {"L": [32, 73, 82, 91, 104, 107, 136, 144, 154, 166, 171, 203, 205, 260, 261, 280, 286, 287, 292, 403, 403, 416, 417, 439, 448, 583, 594, 598, 608, 626, 643, 882, 885, 894, 897, 947, 954, 1118, 1136], "A": [48, 48, 64, 64, 87, 87, 99, 116, 139, 139, 167, 167, 183, 250, 273, 299, 299, 302, 302, 386, 423, 423, 428, 428, 428, 586, 586, 593, 593, 629, 679, 880, 880, 886, 886, 906, 907, 1106, 1186], "M": [55, 71, 72, 82, 85, 123, 129, 145, 146, 171, 183, 208, 218, 261, 265, 271, 272, 282, 297, 396, 408, 419, 421, 436, 444, 587, 587, 596, 604, 635, 647, 884, 884, 892, 896, 956, 958, 1114, 1129]}, "dispersion_cm-1": {"(ζ, 0, 0)": {"ζ = 0": [0, 0, 0, 87, 87, 89, 89, 126, 129, 129, 177, 177, 184, 245, 269, 286, 286, 313, 313, 388, 414, 416, 416, 434, 434, 585, 585, 594, 594, 599, 680, 881, 881, 886, 886, 904, 907, 1106, 1150], "ζ = 1/4*": [47, 59, 68, 82, 95, 106, 112, 124, 148, 154, 175, 178, 187, 252, 266, 280, 288, 298, 309, 391, 414, 416, 424, 432, 437, 581, 590, 594, 597, 617, 667, 878, 883, 888, 889, 929, 941, 1108, 1141], "ζ = 1/2": [55, 71, 72, 82, 85, 123, 129, 145, 146, 171, 183, 208, 218, 261, 265, 271, 272, 282, 297, 396, 408, 419, 421, 436, 444, 587, 587, 596, 604, 635, 647, 884, 884, 892, 896, 956, 958, 1114, 1129]}, "(ζ, ζ, 0)": {"ζ = 0": [0, 0, 0, 87, 87, 89, 89, 126, 129, 129, 177, 177, 184, 245, 269, 286, 286, 313, 313, 388, 414, 416, 416, 434, 434, 585, 585, 594, 594, 599, 680, 881, 881, 886, 886, 904, 907, 1106, 1150], "ζ = 1/3*": [72, 72, 80, 101, 101, 105, 160, 160, 161, 184, 193, 197, 197, 251, 251, 271, 271, 280, 306, 405, 405, 419, 421, 421, 444, 580, 580, 599, 622, 638, 638, 890, 890, 896, 902, 956, 956, 1121, 1121], "ζ = 1/2": [55, 71, 72, 82, 85, 123, 129, 145, 146, 171, 183, 208, 218, 261, 265, 271, 272, 282, 297, 396, 408, 419, 421, 436, 444, 587, 587, 596, 604, 635, 647, 884, 884, 892, 896, 956, 958, 1114, 1129]}, "(0, 0, ζ)": {"ζ = 0": [0, 0, 0, 87, 87, 89, 89, 126, 129, 129, 177, 177, 184, 245, 269, 286, 286, 313, 313, 388, 414, 416, 416, 434, 434, 585, 585, 594, 594, 599, 680, 881, 881, 886, 886, 904, 907, 1106, 1150], "ζ = 1/4*": [29, 29, 57, 76, 76, 90, 90, 126, 134, 134, 173, 173, 186, 245, 272, 291, 291, 309, 309, 386, 418, 418, 422, 431, 431, 586, 586, 594, 594, 614, 680, 881, 881, 886, 886, 904, 907, 1105, 1170], "ζ = 1/2": [48, 48, 64, 64, 87, 87, 99, 116, 139, 139, 167, 167, 183, 250, 273, 299, 299, 302, 302, 386, 423, 423, 428, 428, 428, 586, 586, 593, 593, 629, 679, 880, 880, 886, 886, 906, 907, 1106, 1186]}}, "density_of_states": {"bin_width_cm-1": 100, "percent_of_modes": [12, 20, 14, 5, 13, 8, 7, 0, 10, 5, 0, 5]}, "mean_frequency_cm-1": 440, "mean_frequency_by_element_cm-1": {"Eu": 86, "Ga": 257, "Si": 596, "O": 491}, "debye_temperature_of_the_mean_frequency_K": 844, "widest_gap_cm-1": 198, "branch_groups": [{"branches": 13, "range_cm-1": [0, 218], "kinetic_energy_percent": {"O": 45, "Ga": 25, "Eu": 23}}, {"branches": 6, "range_cm-1": [244, 313], "kinetic_energy_percent": {"O": 72, "Ga": 22}}, {"branches": 6, "range_cm-1": [386, 448], "kinetic_energy_percent": {"O": 63, "Si": 24, "Ga": 13}}, {"branches": 6, "range_cm-1": [576, 680], "kinetic_energy_percent": {"O": 71, "Si": 20}}, {"branches": 6, "range_cm-1": [878, 959], "kinetic_energy_percent": {"O": 71, "Si": 28}}, {"branches": 2, "range_cm-1": [1105, 1186], "kinetic_energy_percent": {"O": 77, "Si": 22}}], "zero_point_energy_meV_per_atom": 81.8, "vibrational_free_energy_meV_per_atom": {"50 K": 82, "100 K": 80, "200 K": 70, "298 K": 53, "600 K": -30, "1000 K": -193}, "vibrational_entropy_J_per_K_mol_atoms": {"50 K": 1.8, "100 K": 5.7, "200 K": 13.0, "298 K": 19.2, "600 K": 33.0, "1000 K": 44.8}, "isochoric_heat_capacity_J_per_K_mol_atoms": {"50 K": 3.6, "100 K": 7.9, "200 K": 13.6, "298 K": 17.2, "600 K": 22.0, "1000 K": 23.8}, "isochoric_specific_heat_at_298_K_J_per_g_K": 0.469, "mean_on_site_force_constant_N_per_m": {"Eu": 85, "Ga": 396, "Si": 746, "O": 320}, "rms_displacement_along_one_axis_at_298_K_Å": {"Eu": 0.097, "Ga": 0.077, "Si": 0.075, "O": 0.104}, "rms_displacement_along_one_axis_at_0_K_Å": {"Eu": 0.039, "Ga": 0.038, "Si": 0.042, "O": 0.061}, "rms_displacement_by_axis_at_298_K_Å": {"Eu": {"c": 0.087, "perpendicular to c": 0.102}, "Ga": {"c": 0.079, "perpendicular to c": 0.076}, "Si": {"c": 0.079, "perpendicular to c": 0.072}, "O": {"c": 0.099, "perpendicular to c": 0.107}}}, "structure": {"cell": {"a": 5.247, "c": 7.74}, "sites": [["Eu", "1a", 0, 0, 0], ["Ga", "2d", "1/3", "2/3", 0.2914], ["Si", "2d", "1/3", "2/3", 0.7255], ["O", "2d", "1/3", "2/3", 0.5208], ["O", "6g", 0.0199, 0.4041, 0.8024]], "relaxed_in": "r²SCAN", "starting_structure": "a calculated one, made by putting other elements into a structure from the Materials Project or the Crystallography Open Database and relaxing it with the learned potential PET-OMat"}, "ground_state": {"method": "r²SCAN", "program": "dft", "energy_above_hull_meV_per_atom": 1, "magnetic_order": "ferromagnetic", "kind_of_order_is_decided_in_this_method": false}, "notes_on_the_results": {"notes": ["The zone's boundary is listed only where a wave doubles the cell. The softest mode there has 54% of its kinetic energy on Eu, 20% on O and 19% on Ga, and moves the atoms mostly perpendicular to c. Eu moves furthest.", "It's calculated as a metal, without LO–TO splitting, so if the real crystal has a gap, the top of each band of modes may be too low.", "The forces are those of its calculated ferromagnetic order at 0 K.", "The remaining notes are on the crystal's structure and ground state.", "Going by its formulas, the lowest mixture of competing phases holds more trivalent Eu than the crystal does. r²SCAN binds that ion too weakly, and so puts the crystal too low against that mixture.", "The magnetic order is undecided, since the lowest states are too close to rank with confidence.", "r²SCAN puts europium's filled 4f states too high, which often closes a gap, and then makes its magnetic order unreliable. In that functional the crystal's electrons nearly fill whole bands, so the real one may well be a semiconductor."]}, "run_times": {"this_property": ["r²SCAN single point, 86 runs (spin-polarised): from 12 s (13 atoms, 192 k-points) to 5.0 min (26 atoms, 288 k-points) on 16 vCPUs, summing to 2.3 h.", "phonopy, phonon spectrum and thermal properties from given force constants (13 atoms): 2 s on 4 vCPUs (Intel Xeon).", "phonopy, phonon density of states from given force constants (13 atoms): 2 s on 4 vCPUs (Intel Xeon).", "phonopy, phonon dispersion from given force constants (13 atoms): 1 s on 4 vCPUs (Intel Xeon).", "Together these used 36 vCPU-hours."]}}